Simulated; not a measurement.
{"step": "SiCl4* → SiCl3* + Cl*", "covered_by": "Cl*, 8 in the cell, or 6.9 a nm²", "face": "NiSi(111)", "about": "Part of a network of reactions for the thermal atomic layer deposition of NiSi on itself. The slab was cut from the crystal at rev-vdW-DF2's lattice (a = 5.156, b = 3.364, c = 5.600 Å), and is 8.2 Å thick, with its lowest 57% of atoms held and Ni and Si outermost. In rev-vdW-DF2 it had the lowest surface energy, by only 1 to 3%, of 39 endings of 9 low-index faces that aren't polar, each in its smallest cell, at chemical potentials midway between those of the film's equilibria with its two neighbouring solids. In rev-vdW-DF2's tests of this slab with Cl, CO and an adatom, a finer k-mesh than the energies' moved an energy of adsorption by up to 0.01 eV (0.8%), a wider cell (where the site was the same) by 0.009 eV (0.7%), and more held layers by 0.03 eV (2.3%), where the percentages are of those energies' mean size.", "method": "Plane-wave PAW DFT in our DFT code. rev-vdW-DF2 made the structures and vibrations, from starts that learned potentials proposed, and r²SCAN+rVV10, optB88-vdW and RPBE are single points on those structures. optB88-vdW is close kin to rev-vdW-DF2, so their agreement shows little. RPBE has no dispersion, so it binds large fragments too weakly, to the slab and to each other. A star marks what is adsorbed. Energies are electronic, with no zero-point energy unless they say so. PET-MAD ran with D3 dispersion. The slab is Ni42Si48, with its lowest 51 atoms held, in a cell of 1.16 nm² by 27.5 Å, with a dipole correction. Its k-mesh is 2×2 shifted for structures and 3×3 shifted for energies, which are extrapolated from a Gaussian smearing of 0.2 eV. Each energy had a search for lower electronic states. rev-vdW-DF2's also tested for a magnet, and the other methods have spin only where it found one. In a bond or a structure the slab's atoms are marked (s) and the layer's (l), and z is from the slab's highest atom under the layer alone. Atoms count as bonded within 1.22 times the sum of their covalent radii plus 0.1 Å, and hollows of different stacking aren't told apart. Wavenumbers are with the slab held still, so by the reduced mass the stretch of a bond to one of its atoms is too low, by up to about half where that atom is much the lighter. The layer is held still too, so the stretch of a heavy atom's bond to one of its light atoms can be several times too low. The layer's copies are spectators, and whatever the equation names is added to them. Every structure has that same count, which stay whole on the slab but are arranged anew, and its energy is taken against the layer alone, as its own search arranged it, which needn't be the lowest way. What is added can squeeze the spectators into the rest of a small cell, which can cost more than on a wide face at this coverage. Only a metal atom that is added, bare or in a complex, may bond to spectators, and not if one of its ligands is their like. Any other bond to one counts as another species, and so as another step. Whether such a layer would form, or last at a process's temperature, isn't tested here. Each reactant and product is at its lowest found, in a cell of its own with the whole layer. But SiCl4* was sought by landing the free molecule, so a lower form may lie behind a barrier. A path may pass through such a form, and the values still count from the given one.", "the_layer_alone_in_rev-vdW-DF2": {"copies_by_their_bonds": {"Cl to 1 Si": 6, "Cl to 1 Ni and 1 Si": 2}}, "search": "The learned potential PET-MAD began 18 scans and 40 guesses with the bonds half made, tried tops in 96 further arrangements of the spectators, and refined the lowest. DFT tried 2 of its lowest paths, and a lower one may exist. Moves between sites, of the spectators too, are taken to be faster than the step.", "known_errors": ["Against 15 barriers of small molecules on Ru, Rh, Ir and NiAl, derived from measurements (three are those of functionals that match molecular beams, one of them RPBE), the mean absolute error was 0.41 eV (46% of the mean size) in rev-vdW-DF2, 0.50 (55%) in r²SCAN+rVV10, 0.35 (39%) in optB88-vdW and 0.16 (18%) in RPBE. On average rev-vdW-DF2 put the 7 from the gas 0.56 eV (77%) too low, the 5 splittings on the surface 0.29 eV (31%) too low and the 3 recombinations 0.28 eV (22%) too high. In rev-vdW-DF2, 29 differences between them of over 0.2 eV (0.87 on average) were 58% off, and 86% had the right sign. So rev-vdW-DF2 missed our pass mark (0.2 eV and 25%, with differences under 50% off and 85% right in sign). RPBE met it. Trends between faces are barely tested. No measured case had a halogen, a precursor or a large ligand, or was on Mo or a silicide.", "That check is of clean faces. Among spectators only two values were checked, water's binding among O on Ru and CO's barrier to burning among O on Rh (with 0.44 of a layer, against the measured 0.5), and the mean absolute error was 0.18 eV (20% of the mean size) in rev-vdW-DF2, 0.33 (37%) in r²SCAN+rVV10, 0.18 (21%) in optB88-vdW and 0.27 (30%) in RPBE. These are too few for a pass.", "A lower arrangement may exist. A fragment that is no step's reactant has seldom had such a start.", "Of 161 random states and tops on covered faces, a search twice as long from another seed found one lower by over 0.1 eV for 29 (18%), by 1.12 eV at most, and only a higher one for 25. It found one for 1 of the 2 that had none.", "In 14 random cases with no spin in the narrower cells, VASP's r²SCAN+rVV10 gave the saddles' heights over their two ends within 0.008 eV of this program's on average (1.0% of their mean size), and 0.04 eV at worst."], "outcome": "The top is a saddle that was converged on DFT's forces, with a negative curvature along its mode. DFT relaxations from its two sides gave the structures before and after it. Those could stop at 0.05 eV/Å, so either may be a shelf and no true minimum. The saddle's mode hardly changes the reacting Si–Cl distance, so it's mainly another motion, such as a turn, a slide or an approach to the slab.", "top_above_the_reactants_eV": {"covered": {"rev-vdW-DF2": 2.06, "r²SCAN+rVV10": 2.23, "optB88-vdW": 2.07, "RPBE": 2.94, "range": "0.88 eV, 38% of their mean size (0.17 eV without RPBE)"}, "clean": {"rev-vdW-DF2": 0.52, "r²SCAN+rVV10": 0.6, "optB88-vdW": 0.55, "RPBE": 0.81}}, "top_above_the_free_molecule_eV": {"covered": {"rev-vdW-DF2": 1.69, "r²SCAN+rVV10": 1.83, "optB88-vdW": 1.55, "RPBE": 3.2, "range": "1.65 eV, 80% of their mean size (0.28 eV without RPBE)", "signs": "agree"}, "clean": {"rev-vdW-DF2": 0.11, "r²SCAN+rVV10": 0.17, "optB88-vdW": 0.03, "RPBE": 1.05}}, "rise_of_the_top_from_the_clean_face_eV": {"rev-vdW-DF2": 1.58, "r²SCAN+rVV10": 1.66, "optB88-vdW": 1.52, "RPBE": 2.15, "range": "0.63 eV, 36% of their mean size (0.14 eV without RPBE)", "signs": "agree"}, "rates": {"about": "By transition-state theory, at kT/h over the highest in free energy of the top and the two sides, with no tunnelling, diffusion or count of equivalent paths. Where two fragments meet, a constant is per site, and is to be multiplied by both coverages. The adsorbate's atoms vibrate harmonically on a rigid slab, with imaginary modes and those under 50 cm⁻¹ raised to that, which understates the entropy of what is loosely bound. They leave out the layer's own vibrations and the entropy of its arrangements. The products apart have no energy here, so no rise to them is counted.", "°C": [200, 300, 400], "forward": {"rev-vdW-DF2_zero_point_change_to_the_top_eV": -0.03, "rev-vdW-DF2_prefactor_over_the_top_at_300_°C_per_s": "7.6e+11", "log10_rate_constant_per_s": {"rev-vdW-DF2": [-9.8, -6.0, -3.3], "r²SCAN+rVV10": [-11.6, -7.5, -4.6], "optB88-vdW": [-9.9, -6.1, -3.4], "RPBE": [-19.1, -13.7, -9.9], "range": [9.3, 7.7, 6.6], "range_without_RPBE": [1.8, 1.5, 1.3]}}, "from_the_gas": {"about": "Of an ideal gas that is trapped at every collision, and then either leaves or takes this step, on 15 sites a nm². It assumes a free way to where the path begins, which may be a ready hole in the layer, so the real chance may be orders of magnitude lower.", "collisions_per_site_and_s_at_10_Pa": [6200.0, 5600.0, 5200.0], "log10_chance_per_collision_if_the_way_in_is_free": {"rev-vdW-DF2": [-22.2, -18.8, -16.5], "r²SCAN+rVV10": [-23.6, -20.1, -17.5], "optB88-vdW": [-20.7, -17.6, -15.5], "RPBE": [-38.2, -32.1, -27.7], "range": [17.5, 14.5, 12.2], "range_without_RPBE": [2.9, 2.5, 2.0]}}}, "in_rev-vdW-DF2": {"apart": {"SiCl4*": "it lies clear of the slab", "Cl*": "Cl to 1 Si"}, "along_the_path": {"before": {"eV_against_the_top_on_the_structures_mesh": -2.03, "parting_Si2–Cl5_Å": 2.04, "bonded": "it lies clear of the slab"}, "top": {"eV_against_the_top_on_the_structures_mesh": 0.0, "parting_Si2–Cl5_Å": 3.25, "bonded": "Cl to 1 Ni and 1 Si"}, "after": {"eV_against_the_top_on_the_structures_mesh": -0.14, "parting_Si2–Cl5_Å": 3.25, "bonded": "Si to 1 Si; Cl to 1 Ni and 1 Si"}}, "at_the_top": {"bonds_to_the_slab_Å": {"Cl5–Si(s)": [2.17], "Cl5–Ni(s)": [2.38]}, "own_bonds_Å": {"Cl1–Si2": 2.1, "Si2–Cl3": 2.09, "Si2–Cl4": 2.08}, "bader_charge_e": -0.72, "bader_charges_e": {"Cl1": -0.69, "Si2": 1.98, "Cl3": -0.69, "Cl4": -0.7, "Cl5": -0.62}, "work_function_eV": {"the_layer_alone": 5.57, "with_it": 6.05}, "wavenumbers_cm-1": "48 49 56 66 85 106 112 148 167 184 217 295 399 483 509", "to_the_nearest_spectators_Å": ["Si2–Cl(l) 3.23", "Cl3–Cl(l) 3.24", "Si2–Cl(l) 3.30"], "structure_Å": "Cl1 0.00 0.00 4.21; Si2 1.58 1.03 3.29; Cl3 3.17 0.37 4.47; Cl4 1.34 3.02 3.83; Cl5 0.78 -1.60 1.55; Si(s) 1.10 -2.62 -0.33; Ni(s) -0.25 -0.57 -0.34; Cl(l) 4.36 1.99 1.96; Cl(l) 4.27 -1.42 2.00; Cl(l) -1.33 1.82 1.93"}}, "notes": ["In RPBE the reactant lies above the free molecule at this structure, so barriers and rates from that state mean little there."], "doubts": ["Some of these results are doubtful; see the notes after them."], "notes_on_the_results": {"doubts": ["On a rigid slab the saddle has no imaginary mode, so its lowest one is left out of the rates."]}, "run_times": ["a search for a fragment's layers with the learned potential PET-MAD (106 atoms): 2,197 s on 16 vCPUs (AMD EPYC).", "anneals by molecular dynamics, and relaxations with a learned potential, and not DFT (98 atoms): 112 s on one shared H100.", "relaxations with a learned potential, and not DFT (98 atoms): 1 s on one shared H100.", "rev-vdW-DF2 relaxation of a slab in our DFT code, 5 runs (98 atoms): 70 to 139 s each on 16 vCPUs (AMD EPYC, Intel Xeon).", "rev-vdW-DF2 single point on a slab in our DFT code, with a search for lower electronic states, 4 runs (98 to 103 atoms): 77 to 1,080 s each on 16 vCPUs (AMD EPYC, Intel Xeon).", "a search for a fragment's poses with the learned potential PET-MAD (95 atoms): 1,027 s on 16 vCPUs (AMD EPYC).", "a search for a step's saddles with the learned potential PET-MAD, 2 runs (95 to 103 atoms): 1,220 to 2,504 s each on 16 vCPUs (AMD EPYC).", "a search for a fragment's poses among spectators with the learned potential PET-MAD (103 atoms): 376 s on 16 vCPUs (AMD EPYC).", "rev-vdW-DF2 search for a saddle and its ends in our DFT code, with the learned potential PET-MAD choosing the steps (103 atoms): 2,107 s on 16 vCPUs (Intel Xeon).", "r²SCAN+rVV10 single point on a slab in our DFT code, with a search for lower electronic states, 2 runs (98 to 103 atoms): 129 to 201 s each on 16 vCPUs (AMD EPYC).", "optB88-vdW single point on a slab in our DFT code, with a search for lower electronic states, 2 runs (98 to 103 atoms): 81 to 130 s each on 16 vCPUs (AMD EPYC, Intel Xeon).", "RPBE single point on a slab in our DFT code, with a search for lower electronic states, 2 runs (98 to 103 atoms): 50 to 84 s each on 16 vCPUs (AMD EPYC, Intel Xeon).", "rev-vdW-DF2 force constants of an adsorbate by finite differences in our DFT code (103 atoms): 614 s on 16 vCPUs (AMD EPYC)."]}